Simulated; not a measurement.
{"formula": "BaAg2VSeS3", "space_group": "P1", "property": "Bader charges", "method": {"name": "r²SCAN, with Bader's analysis of the density", "program": "our DFT code", "known_error": "In our tests on over 100 crystals, our DFT code's and VASP's mean charges of an element differed by 0.01 e in the median, and by about 0.3 e at most, in perchlorates, where our DFT code's match a calculation with all the electrons."}, "notes": ["A Bader charge is not an oxidation state: in a salt it's usually smaller, and in an alloy it also counts how the atoms share the space.", "Our own script averages the atoms' charges, and gives any maximum of the density on a bond between two like atoms of a non-metal or metalloid to those atoms.", "Electrons between the atoms, as in an electride, count as an atom's unless the density has a maximum there.", "The remaining notes are on the crystal's structure and ground state.", "r²SCAN can give a metal moments that are too large, or that the real one lacks, and can choose the wrong order."], "caution": "The crystal's structure or ground state is in some doubt; see the notes after the results.", "structure": {"cell": {"a": 6.303, "b": 6.368, "c": 6.4, "alpha": 116.87, "beta": 111.34, "gamma": 99.94}, "sites": [["Ag", "1a", 0, 0, 0], ["Ag", "1a", 0.3729, 0.386, 0.0416], ["Ba", "1a", 0.687, 0.2033, 0.5313], ["V", "1a", 0.2071, 0.7319, 0.5695], ["Se", "1a", 0.8538, 0.3651, 0.1653], ["S", "1a", 0.1704, 0.0598, 0.5462], ["S", "1a", 0.2264, 0.7235, 0.9189], ["S", "1a", 0.5385, 0.681, 0.5382]], "relaxed_in": "r²SCAN", "starting_structure": "a calculated one from the Open Quantum Materials Database"}, "values": {"mean_charges_e": {"Ag": 0.36, "Ba": 1.52, "V": 1.54, "Se": -0.88, "S": -0.97}, "mean_basin_volumes_Å3": {"Ag": 21.3, "Ba": 26.9, "V": 10.6, "Se": 31.2, "S": 27.9}}, "ground_state": {"method": "r²SCAN", "program": "our DFT code", "energy_above_hull_meV_per_atom": 60, "magnetic_order": "ferromagnetic", "kind_of_order_is_decided_in_this_method": false}, "notes_on_the_results": {"notes": ["The remaining notes are on the crystal's structure and ground state.", "The magnetic order is undecided, since the lowest states are too close to rank with confidence.", "The ground state's bands, in r²SCAN, touch or overlap only slightly, and that functional can close a real gap."]}, "run_times": {"this_property": ["Our DFT code, r²SCAN single point with Bader charges (8 atoms, 8×8×8 k-mesh, spin-polarised): 2.0 min on 16 vCPUs (AMD EPYC)."]}}